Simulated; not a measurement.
{"formula": "Tl2NpI2Cl4", "space_group": "I4/mmm", "property": "orbital make-up of the electronic states", "method": {"name": "r²SCAN+U (U = 1 eV on Np), with Löwdin's projections of the states", "program": "dft", "known_error": "We haven't tested it with a U on an f shell, and without a U another choice of orbitals often changes a share by 10 to 60% of itself, and typically moves a centre by 0.1 eV, or by 0.3 for an early metal's d and 0.7 for a metal's p."}, "notes": ["The DFT code projects the states on free atoms' orbitals, made orthogonal by Löwdin's method, and our own script averages over energy, so counts and shares are approximate.", "A shell's centre is the mean energy of the middle 80% of its filled states, over all its element's atoms, and its marks are the means around their 10% and 90% points. Its count includes its share of the bonds, so a formally empty shell has one too.", "Energies are from the valence-band top, and states are counted down to −12 eV, or −17 for Tl 6s, Tl 6p, Np 6d, I 5p and Cl 3p. A shell may have gaps between its marks, so its centre is a mean and needn't be a level. Weight in a distant band can pull a mark far out, and the centre too.", "The U lowers the filled states of the shell that it acts on and raises the empty ones, so these figures depend on its size.", "In reality the 5f states of Np are much changed by spin–orbit coupling and by correlation, which are left out, so their figures are only a rough guide.", "The shares of the highest filled and the lowest empty state are means over any states that are degenerate with them. Those within 0.3 eV can differ, since a flatter band nearby can outweigh that state.", "The rest of the states lies in shells that aren't named, such as most elements' outer s, or in no orbital, as between the atoms. Most metals' empty p shells aren't projected on, so their neighbours' counts and shares take in part of that weight.", "The d shell of Np is wide enough to take in part of the neighbours' states, so its weight in the filled states can be too high.", "These states are calculated without spin–orbit coupling, which would split I 5p and Tl 6p.", "The remaining notes are on the crystal's structure and ground state.", "The ground state's moments on neptunium are the spins alone, without the orbital moments that spin–orbit coupling brings. The real moments on neptunium, and their order, may be quite different, or they may vanish.", "r²SCAN+U can choose the wrong magnetic order, or give one to a crystal that really has none."], "caution": "The crystal's structure or ground state is in some doubt; see the notes after the results.", "values": {"filled_shells": {"Tl 6s": {"electrons_per_atom": 2.0, "centre_eV": -3.94, "lower_mark_eV": -4.5, "upper_mark_eV": -1.3}, "Tl 6p": {"electrons_per_atom": 0.6, "centre_eV": null, "lower_mark_eV": null, "upper_mark_eV": -0.7}, "Np 6d": {"electrons_per_atom": 2.2, "centre_eV": null, "lower_mark_eV": null, "upper_mark_eV": -1.5}, "Np 5f": {"electrons_per_atom": 3.8, "centre_eV": -1.05, "lower_mark_eV": -2.1, "upper_mark_eV": -0.3}, "I 5p": {"electrons_per_atom": 5.2, "centre_eV": -1.06, "lower_mark_eV": -2.7, "upper_mark_eV": -0.3}, "Cl 3p": {"electrons_per_atom": 5.3, "centre_eV": -2.02, "lower_mark_eV": -3.1, "upper_mark_eV": -0.9}}, "shares_within_0.3_eV_of_the_valence_band_top_percent": {"I 5p": 56, "Np 5f": 18, "Cl 3p": 16, "Tl 6s": 8, "Tl 6p": 1, "the rest": 1}, "shares_within_0.3_eV_of_the_conduction_band_bottom_percent": {"Np 5f": 83, "Cl 3p": 11, "I 5p": 4, "the rest": 2}, "shares_of_the_highest_filled_state_percent": {"I 5p": 75, "Cl 3p": 13, "Tl 6s": 11, "Np 6d": 1}, "shares_of_the_lowest_empty_state_percent": {"Np 5f": 85, "I 5p": 9, "Cl 3p": 5, "the rest": 1}}, "structure": {"cell": {"a": 7.347, "c": 11.723}, "sites": [["Tl", "4d", 0, 0.5, 0.25], ["Np", "2a", 0, 0, 0], ["I", "4e", 0, 0, 0.2601], ["Cl", "8h", 0.2478, 0.2478, 0]], "relaxed_in": "r²SCAN+U (U = 1 eV on Np)", "starting_structure": "a calculated one from the Alexandria database"}, "ground_state": {"method": "r²SCAN+U", "program": "dft", "energy_above_hull_meV_per_atom": 78, "magnetic_order": "antiferromagnetic"}, "notes_on_the_results": {"notes": ["Part of Tl 6p lies far down, among the s bands, which pull its lower mark down to −12.3 eV, and can pull its centre too, which comes out at −3.17 eV, so neither is given as a value.", "Part of Np 6d lies far down, among the s bands, which pull its lower mark down to −14.1 eV, and can pull its centre too, which comes out at −4.25 eV, so neither is given as a value.", "The remaining notes are on the crystal's structure and ground state.", "The spins lie 7.3 Å or more apart and hardly couple, so they would be paramagnetic at all but the lowest temperatures.", "The electrons with a U may settle in several states, and this is the lowest that a search found in this cell."]}, "run_times": {"this_property": ["r²SCAN+U single point with density of states (18 atoms, 48 k-points, 320-point k-mesh for the density of states, spin-polarised): 74 s on 16 vCPUs (AMD EPYC)."]}}